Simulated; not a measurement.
{"formula": "CaPt3Al2", "space_group": "P6/mmm", "property": "phonon-limited electrical resistivity", "method": {"name": "An attempt at harmonic phonons and their coupling to the electrons by linear response in PBEsol, with spin–orbit coupling, and then at the Boltzmann equation, whose result our own script scales to the converged plasma energy", "program": "dft"}, "notes": ["The second relaxation has no spin–orbit coupling.", "It's in PBEsol since we don't run r²SCAN's linear response with spin–orbit coupling."], "caution": "Some of these results are doubtful; see the notes after them.", "values": {"resistivity_300K_microohm_cm": null}, "structure": {"cell": {"a": 5.596, "c": 3.899}, "sites": [["Ca", "1a", 0, 0, 0], ["Pt", "3g", 0.5, 0, 0.5], ["Al", "2c", "1/3", "2/3", 0]], "relaxed_in": "r²SCAN", "starting_structure": "a calculated one, made by putting other elements into a structure from the Materials Project or the Crystallography Open Database and relaxing it with the learned potential PET-OMat"}, "ground_state": {"method": "r²SCAN", "program": "dft", "energy_above_hull_meV_per_atom": 9, "magnetic_order": "none"}, "notes_on_the_results": {"notes": ["No value is given. Its phonons are real at the calculated wavevectors but come out imaginary between them, as they do in a crystal that is nearly unstable, or on a mesh that is too coarse. There were 3 runs, in which the phonons' mesh, the k-points and the Fermi surface's mesh stood for supercells of the following widths. At 11, 33 and 89 Å, some phonons came out imaginary between the calculated wavevectors, and λ was 0.26. At 16, 31 and 94 Å, some phonons came out imaginary between the calculated wavevectors. At 20, 39 and 117 Å, some phonons came out imaginary between the calculated wavevectors, and λ was 0.27. No larger mesh was tried, by our limits on a calculation's memory and time.", "The run's numbers follow all the same. They may be far off.", "The DFT code relaxed the crystal again in PBEsol, where its volume is 1.1% smaller. Linear response gave its harmonic phonons and their coupling to the electrons, with spin–orbit coupling, on a mesh that stands for a supercell 20 Å wide. The electrons' smearing of 0.4 eV, with which the phonons were calculated, can hide a weak charge-density wave. For the sums over the Fermi surface, the phonons and their coupling were interpolated onto a much denser mesh.", "By the Boltzmann equation, phonons give a perfect crystal 13.3 μΩ cm at 300 K, as the inverse of its mean conductivity. It is 36.3 in the plane of a and b, and 5.85 along c.", "Carriers, in PBEsol: a plasma energy of 5.03 eV, 0.24 states per eV per atom at the Fermi level, and a root mean square speed of 0.84 × 10⁶ m/s. The plasma energy is a root mean square over directions. It is 2.81 in the plane of a and b, and 7.76 along c.", "Scattering: λ = 0.27, and λ_tr = 0.32 with each collision counted by how much it turns the current. Half of λ_tr comes from phonons under 9.2 meV. The lifetime, by Drude's formula, is 14.6 fs.", "In μΩ cm, the resistivity is 1207 λ_tr over the square of the plasma energy in eV, times 0.97 for how fully 300 K excites the phonons, and times 0.91 for the rest: the current favours the states that scatter least, and the bands change within kT of the Fermi level. With only the temperature and the phonons' excitation changed, as in Ziman's formula, it rises by 0.354% per K at 300 K, and falls to 2.60 μΩ cm at 77 K, where that formula errs high. Half of the resistivity at 77 K comes from phonons under 7.9 meV.", "The mean free path, weighted by the current, is 14.4 nm. A square wire 8 nm wide along c, the best of three directions at right angles, would have 10.1 μΩ cm, if its walls scatter every electron diffusely. Wires in other directions may differ: in our two tests on cubic metals, they gave up to 7% more in NiAl, and about twice as much in ReO₃.", "By Drude's formula, the resistivity is scaled from the plasma energy on the Fermi surface's mesh to the converged one. The mean free path isn't scaled, and its change with the mesh isn't given. With an eighth of the points on the mesh for the Fermi surface, the resistivity comes out within 1%, and the wire's differs by under 1%. The full mesh's density of states is within 3% of the converged one. These numbers are from the run at 20, 39 and 117 Å. At q = (0.5, 0, 0.5) in the reciprocal axes of the cell that is given, where a distortion would double the primitive cell, the phonons are merely interpolated, so an instability there could be missed. The usual correction of the interpolated phonons, from a finer mesh of k-points, couldn't be had, so they are interpolated plainly, which can put λ a fifth or more off."], "on_the_method": {"known_error": "In our tests on 16 heavy metals it gave 0.6 to 1.3 times the measured resistivities, and typically 0.85 times. Those runs had passed the checks that this one failed."}}, "run_times": {"this_property": ["PBEsol single point, 2 runs (6 atoms): 7 s (96 k-points) and 9 s (1,053 k-points) on 4 vCPUs (Intel Xeon).", "PBEsol relaxation, 2 runs (6 atoms): 13 s (490 k-points, 6 steps) and 17 s (1,053 k-points, 4 steps) on 4 vCPUs (Intel Xeon).", "PBEsol+SOC DFPT electron–phonon coupling with its ground state, Boltzmann resistivity and Eliashberg equations, 2 runs (6 atoms): 21 min (324 k-points, 12-point q-mesh, 6,144-point fine k- and q-mesh) and 34 min (640 k-points, 80-point q-mesh, 17,280-point fine k- and q-mesh) on 60 vCPUs (Intel Xeon).", "PBEsol+SOC DFPT electron–phonon coupling with its ground state, Boltzmann resistivity and Eliashberg equations, completed despite an imaginary phonon (6 atoms, 288 k-points, 36-point q-mesh, 7,776-point fine k- and q-mesh): 22 min on 60 vCPUs (Intel Xeon).", "Together these used 77 vCPU-hours."]}}